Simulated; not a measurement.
{"formula": "Ca4As2O", "space_group": "I4/mmm", "property": "Seebeck coefficient against doping and temperature", "of": {"carriers": "holes"}, "method": {"name": "Boltzmann equation at a constant relaxation time, on HSE06's bands with spin–orbit coupling, as our own script fitted them to its levels and r²SCAN's", "program": "The DFT code and BoltzTraP2 26.3.1"}, "notes": ["BoltzTraP2 interpolated the bands from 82 k-points that symmetry leaves distinct, and misses further points near the edges by about 1 meV.", "Each mass is that of one parabolic band with as many holes and the same conductivity or Seebeck coefficient.", "The values without an axis are for grains of all orientations side by side.", "While one sign of carrier conducts, the coefficient depends on how the relaxation time changes with energy, and not on its length. The second set of values has scattering in proportion to the density of states, which in doped crystals missed measurements by more, nearly always falling short, and sometimes had the wrong sign.", "Doping only moves the Fermi level in the static crystal's bands, which is crude at 10²¹ per cm³. Phonon drag and polarons are left out, and whether the crystal can be so doped or so heated isn't calculated.", "The remaining notes are on the crystal's structure and ground state.", "The gap in r²SCAN is typically 20 to 30% too narrow, by our tests."], "caution": "Some of these results are doubtful; see the notes after them.", "values": {"net_doping_per_cm3": [1e+18, 1e+19, 1e+20, 1e+21], "seebeck_coefficient_microvolt_per_K": {"300 K": [478, 284, 117, 42], "600 K": [579, 382, 198, 81], "900 K": [647, 449, 259, 114]}, "seebeck_coefficient_with_scattering_by_density_of_states_microvolt_per_K": {"300 K": [404, 217, 72, 5], "600 K": [507, 311, 131, 19], "900 K": [566, 368, 179, 38]}, "seebeck_coefficient_by_axis_microvolt_per_K": {"a": {"300 K": [484, 289, 120, 45], "600 K": [585, 388, 203, 87], "900 K": [654, 457, 267, 123]}, "c": {"300 K": [466, 273, 112, 32], "600 K": [566, 370, 185, 63], "900 K": [627, 429, 239, 88]}}, "conductivity_over_relaxation_time_1e18_per_ohm_m_s": {"300 K": [0.043, 0.42, 3.9, 27], "600 K": [0.038, 0.37, 3.6, 26], "900 K": [0.033, 0.33, 3.2, 25]}, "conductivity_over_relaxation_time_by_axis_1e18_per_ohm_m_s": {"a": {"300 K": [0.042, 0.42, 4.1, 30], "600 K": [0.039, 0.39, 3.7, 30], "900 K": [0.035, 0.35, 3.4, 29]}, "c": {"300 K": [0.043, 0.42, 3.7, 20], "600 K": [0.035, 0.35, 3.2, 19], "900 K": [0.028, 0.28, 2.7, 18]}}, "undoped_seebeck_coefficient_microvolt_per_K": {"900 K": -405}, "undoped_seebeck_coefficient_with_scattering_by_density_of_states_microvolt_per_K": {"900 K": -890}, "undoped_seebeck_coefficient_by_axis_microvolt_per_K": {"a": {"900 K": -518}, "c": {"900 K": 140}}, "undoped_conductivity_over_relaxation_time_1e18_per_ohm_m_s": {"900 K": 4.1e-05}, "undoped_conductivity_over_relaxation_time_by_axis_1e18_per_ohm_m_s": {"a": {"900 K": 5.1e-05}, "c": {"900 K": 2.1e-05}}, "undoped_carriers_of_each_sign_per_cm3": {"900 K": 400000000000000.0}, "fermi_level_below_the_valence_band_top_eV": {"300 K": [-0.07, -0.01, 0.08, 0.3], "600 K": [-0.21, -0.09, 0.05, 0.29], "900 K": [-0.38, -0.2, -0.01, 0.26]}, "conductivity_mass_in_electron_masses": {"300 K": [0.66, 0.67, 0.71, 1.0], "600 K": [0.75, 0.75, 0.79, 1.1], "900 K": [0.86, 0.86, 0.89, 1.1]}, "seebeck_mass_in_electron_masses": {"300 K": [0.88, 0.89, 0.94, 1.4], "600 K": [0.97, 0.98, 1.0, 1.4], "900 K": [1.1, 1.1, 1.1, 1.4]}, "highest_power_factor_over_relaxation_time_1e10_W_per_m_K2_s": {"300 K": 5.4, "600 K": 17, "900 K": 33}, "doping_at_that_power_factor_per_cm3": {"300 K": 8e+19, "600 K": 1e+21, "900 K": 1e+21}, "seebeck_coefficient_at_that_power_factor_microvolt_per_K": {"300 K": 133, "600 K": 81, "900 K": 114}, "with_a_coefficient_of_at_least_100_microvolt_per_K": {"highest_power_factor_over_relaxation_time_1e10_W_per_m_K2_s": {"600 K": 16}, "doping_at_that_power_factor_per_cm3": {"600 K": 5e+20}, "seebeck_coefficient_at_that_power_factor_microvolt_per_K": {"600 K": 101}}, "gap_of_these_bands_eV": 1.86}, "structure": {"cell": {"a": 4.534, "c": 15.389}, "sites": [["Ca", "4c", 0, 0.5, 0], ["Ca", "4e", 0, 0, 0.1713], ["As", "4e", 0, 0, 0.363], ["O", "2a", 0, 0, 0]], "relaxed_in": "r²SCAN", "starting_structure": "a calculated one from the Materials Project"}, "ground_state": {"method": "r²SCAN", "program": "dft", "energy_above_hull_meV_per_atom": 0, "magnetic_order": "none"}, "notes_on_the_results": {"notes": ["The bands are r²SCAN's, corrected by a fit to HSE06's own levels at 51 k-points. Near the edges the fit misses a point that is left out of it by about 6 meV, on average.", "The bands have a gap of 1.86 eV, against a gap of 1.51 eV in r²SCAN with spin–orbit coupling.", "Within 0.3 eV of their top, the valence bands have maxima at Γ (one valley), at Γ (one valley, 0.01 eV lower) and at Γ (one valley, 0.27 eV lower).", "The undoped values hang on the gap, and the coefficient above all on the assumption that electrons and holes have the same relaxation time. At 900 K they hold only for a perfect crystal, since a real one's defects can outnumber so few carriers. At 900 K the coefficient can be tens of μV/K off, since the sums count no state over 18 kT from the Fermi level. At 300 and 600 K the gap is too wide for the sums to give them.", "The highest power factor is sought among the dopings of 10¹⁷ to 10²¹ per cm³ that give the coefficient the carriers' own sign, and leave the Fermi level within 0.5 eV of the gap. At 600 and 900 K it is still rising at one of those limits. At 600 K its coefficient is under 100 μV/K in size, so the carriers' own conduction of heat would leave a poor thermoelectric."], "on_the_method": {"known_error": "In our only tests with gaps over 1 eV in r²SCAN, on three oxides and TiCoSb, whose gaps reach 2.2 eV, it fell short of all 14 measured coefficients, typically by a third."}}, "run_times": {"this_property": ["r²SCAN+SOC single point with band energies, 3 runs (7 atoms, 75 k-points): from 9 s (bands at 29 k-points) to 15 s (bands at 47 k-points) on 16 vCPUs (AMD EPYC), summing to 35 s.", "r²SCAN+SOC single point with band energies, 2 runs (7 atoms, 75 k-points): 11 s (bands at 4 k-points) and 18 s (bands at 8 k-points) on 4 vCPUs (AMD EPYC).", "Gaussian-process model of a hybrid's correction to the bands, 3 runs: 1 s each on 4 vCPUs (Intel Xeon), summing to 3 s.", "HSE06+SOC single point with band energies, 2 runs (7 atoms, 32 k-points, light settings): 72 s (bands at 19 k-points) and 99 s (bands at 24 k-points) on 16 vCPUs (AMD EPYC).", "BoltzTraP2, band interpolation and Boltzmann transport (7 atoms, 9 bands, 82 irreducible k-points): 4 s on 4 vCPUs (Intel Xeon).", "BoltzTraP2, band interpolation and search for valleys (7 atoms, 9 bands, 82 irreducible k-points): 2 s on 4 vCPUs (Intel Xeon).", "Together these used 57 vCPU-minutes."]}}